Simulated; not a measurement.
{"formula": "MnRh4Sn2", "space_group": "R-3m", "property": "orbital make-up of the electronic states", "method": {"name": "r²SCAN, with Löwdin's projections of the states", "program": "our DFT code", "known_error": "In our tests on 61 crystals, our DFT code and VASP agreed within 0.05 eV on a centre and 1 point on a share nine times in ten, but another choice of orbitals often changes a share by 10 to 60% of itself, and typically moves a centre by 0.1 eV, or by 0.3 for an early metal's d and 0.7 for a metal's p."}, "notes": ["Our DFT code projects the states on free atoms' orbitals, made orthogonal by Löwdin's method, and our own script averages over energy, so counts and shares are approximate.", "A shell's centre is the mean energy of the middle 80% of its filled states, over all its element's atoms, and its marks are the means around their 10% and 90% points. Its count includes its share of the bonds, so a formally empty shell has one too.", "Energies are from the Fermi level, and states are counted down to −12 eV, or −17 for Sn 5s and Sn 5p. A shell may have gaps between its marks, so its centre is a mean and needn't be a level. Weight in a distant band can pull a mark far out, and the centre too.", "Densities of states are of both spins, and are converged to about 5%, except beside narrow peaks and in dips. Those at the Fermi level are averaged over about 0.1 eV, so beside a steep edge they take in its tail.", "The rest of the states lies in shells that aren't named, such as most elements' outer s, or in no orbital, as between the atoms. Most metals' empty p shells aren't projected on, so their neighbours' counts and shares take in part of that weight.", "These states are calculated without spin–orbit coupling, which would split Sn 5p.", "The remaining notes are on the crystal's structure and ground state.", "r²SCAN can give a metal moments that are too large, or that the real one lacks, and can choose the wrong order."], "values": {"filled_shells": {"Mn 3d": {"electrons_per_atom": 5.5, "centre_eV": -2.86, "lower_mark_eV": -4.6, "upper_mark_eV": -1.0}, "Rh 4d": {"electrons_per_atom": 8.5, "centre_eV": -2.29, "lower_mark_eV": -4.4, "upper_mark_eV": -0.8}, "Sn 5s": {"electrons_per_atom": 1.3, "centre_eV": -8.21, "lower_mark_eV": -9.3, "upper_mark_eV": -3.4}, "Sn 5p": {"electrons_per_atom": 2.6, "centre_eV": -3.77, "lower_mark_eV": -5.4, "upper_mark_eV": -1.3}}, "states_at_the_fermi_level_per_eV_per_atom": 0.35, "mean_states_per_eV_per_atom_in_ranges_from_the_fermi_level": {"−1.5 to 0 eV": 1.12, "−0.3 to 0 eV": 0.37, "0 to 0.3 eV": 0.34, "0 to 1.5 eV": 0.41}, "shares_at_the_fermi_level_percent": {"Rh 4d": 66, "Sn 5p": 13, "Mn 3d": 10, "Sn 5s": 3, "the rest": 8}, "states_at_the_fermi_level_per_eV_per_atom_of_its_element": {"Mn 3d": 0.24, "Rh 4d": 0.41, "Sn 5s": 0.038, "Sn 5p": 0.17}}, "structure": {"cell": {"a": 4.343, "c": 21.352}, "sites": [["Mn", "3a", 0, 0, 0], ["Rh", "6c", 0, 0, 0.1239], ["Rh", "6c", 0, 0, 0.3738], ["Sn", "6c", 0, 0, 0.2466]], "relaxed_in": "r²SCAN", "starting_structure": "a calculated one from the Alexandria database"}, "ground_state": {"method": "r²SCAN", "program": "our DFT code", "energy_above_hull_meV_per_atom": 71, "magnetic_order": "antiferromagnetic"}, "notes_on_the_results": {"notes": ["Within 1.5 eV of the Fermi level the density of states, per eV and atom and averaged over about 0.1 eV, is highest (1.76) at −1.30 eV. Within 1.5 eV of the Fermi level it is lowest (0.21) at +0.50 eV."]}, "run_times": {"this_property": ["Our DFT code, r²SCAN single point with density of states (14 atoms, 10×10×10 k-mesh, 18×18×18 k-mesh for the density of states, spin-polarised): 3.3 min on 16 vCPUs (AMD EPYC)."]}}